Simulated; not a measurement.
{"formula": "ScRuIrAl", "space_group": "F-43m", "property": "Bader charges", "method": {"name": "r²SCAN, with Bader's analysis of the density", "program": "our DFT code", "known_error": "In our tests on over 100 crystals, our DFT code's and VASP's mean charges of an element differed by 0.01 e in the median, and by about 0.3 e at most, in perchlorates, where our DFT code's match a calculation with all the electrons."}, "notes": ["A Bader charge is not an oxidation state: in a salt it's usually smaller, and in an alloy it also counts how the atoms share the space.", "Our own script averages the atoms' charges, and gives any maximum of the density on a bond between two like atoms of a non-metal or metalloid to those atoms.", "Electrons between the atoms, as in an electride, count as an atom's unless the density has a maximum there.", "The values leave out spin–orbit coupling."], "values": {"mean_charges_e": {"Sc": 1.57, "Ru": -1.29, "Ir": -2.2, "Al": 1.93}, "mean_basin_volumes_Å3": {"Sc": 8.9, "Ru": 20.2, "Ir": 24.3, "Al": 5.9}}, "structure": {"cell": {"a": 6.194}, "sites": [["Sc", "4a", 0, 0, 0], ["Ru", "4c", 0.25, 0.25, 0.25], ["Ir", "4d", 0.75, 0.75, 0.75], ["Al", "4b", 0.5, 0.5, 0.5]], "relaxed_in": "r²SCAN", "starting_structure": "a calculated one from the Alexandria database"}, "ground_state": {"method": "r²SCAN", "program": "our DFT code", "energy_above_hull_meV_per_atom": 51, "magnetic_order": "none"}, "run_times": {"this_property": ["Our DFT code, r²SCAN single point with Bader charges (4 atoms, 15×15×15 k-mesh): 13 s on 4 vCPUs (AMD EPYC)."]}}